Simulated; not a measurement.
{"material": "P-6m2 TaN(10-10) on Fm-3m ThN(100)", "family": "joints between two conductors", "design": {"substrate": "ThN", "film": "TaN P-6m2", "fit": 1}, "method": "One abrupt interface between two stoichiometric slabs in vacuum, at 0 K, with the film strained to the substrate. Indices are on the axes of each space group's standard setting. Each crystal was relaxed beforehand in r²SCAN+rVV10 in VASP. The learned potential PET-MAD ranked its faces and endings, and with D3 chose the arrangement, and but for magnetic metals and some other magnets set the film's thinning and inner displacements and each slab's far face, which DFT holds as they are. r²SCAN+rVV10 in our DFT code (PAW, 480 eV, dipole correction) relaxed up to 6 Å on each side of the interface, and the same atoms of each slab alone, for up to three pairs of endings. The values are those of the pair with the highest work of separation less the cost of its two cuts, which is the potential's less what the bare slabs gain in DFT.", "check_against_measurements": {"summary": "The works were compared with published values for 30 pairs. The 6 pairs of solid elements, whose values rest on estimated surface energies, were 0.27 J/m² off (root mean square), but the 24 of a metal on a carbide, nitride or boride, mostly measured as liquid drops and then raised by 28% (the median by which the solid metals' calculated surface energies exceed their liquids' measured surface tensions), were 1.3 J/m² too high on average, and their differences hardly beat predicting none (1.15 against 1.26 J/m²). The work functions of 41 faces, nearly all of elements, were 0.31 eV off, and 0.11 eV too low on average. Works between other compounds, and the distance, are unchecked. About a fifth of the library was added after this comparison: most of its magnets, ordered alloys and semimetals, every crystal of over 24 atoms, and those with Pr, Nd or a noble gas.", "properties": {"work of separation": {"bar": "missed, with an error in a change of 1.18 J/m², against a bar of 0.45 and 1.44 for predicting no change", "least_change_taken_as_resolved": "1.45 J/m²"}, "contact potential": {"bar": "missed, with an error in a change of 0.41 eV, against a bar of 0.30 and 0.82 for predicting no change", "least_change_taken_as_resolved": "0.45 eV"}}}, "warnings": ["Nothing tests how far the two crystals would react in time, or whether this interface could be grown. Other faces, endings or oxygen contents can give very different values."], "substrate": {"formula": "ThN", "space_group": "Fm-3m", "lattice_lengths_A": [5.16, 5.16, 5.16], "face": "(100)", "cells_in_the_ending": 1, "outer_planes_before_relaxing": "ThN, ThN at 2.6 Å", "on_the_relaxed_bare_face": "each element's outermost atom lies at a depth of 0.0 Å for N and 0.1 Å for Th", "bare_work_function_eV": 2.28}, "film": {"formula": "TaN", "space_group": "P-6m2", "lattice_lengths_A": [2.931, 2.931, 2.881], "face": "(10-10)", "cells_in_the_ending": 1, "outer_planes_before_relaxing": "N, Ta at 0.8 Å, N at 2.5 Å", "on_the_relaxed_bare_face": "each element's outermost atom lies at a depth of 0.0 Å for N and 0.6 Å for Ta", "note": "The lattice lengths are the unstrained crystal's, and the bare levels the strained film's.", "bare_work_function_eV": 5.46}, "fit": "8 cells of TaN(10-10) on 5 of ThN(100), with [1-21-3] along [01-3], in 66.6 Å² and 130 atoms; the film is strained by +0.1% and −1.6% in the plane and +0.5% along its normal", "values": {"work_of_separation_J_per_m2": 2.48, "shortest_distance_across_A": 2.47, "contact_potential_eV": 3.18}, "standard_errors": {}, "definitions": {"work_of_separation_J_per_m2": "The energy to part the interface into two relaxed slabs, with the film still strained.", "shortest_distance_across_A": "The shortest distance between an atom of the substrate and one of the film.", "contact_potential_eV": "The film's work function less the substrate's, on the bare faces that join."}, "search": ["the learned potential PET-MAD, with D3's dispersion, relaxed 32 placings, and has a work of separation of 2.62 J/m² for this one", "ThN ends, before relaxing and in one cell of its face, in ThN, ThN at 2.6 Å", "TaN ends, before relaxing and in one cell of its face, in N, Ta at 0.8 Å, N at 2.5 Å"], "other_endings": [], "bonding": "shortest distance across 2.47 Å (N–Th, the film's atom first); contacts within 1.17 times their covalent radii and 0.7 Å of both atoms' shortest: N–Th 12.0 per nm² at 2.47–3.17 Å, Ta–Th 3.0 per nm² at 3.28–3.29 Å", "structure": {"cell_A": [[3.649, 7.298, 0.0], [-7.298, 3.649, 0.0], [0.0, 0.0, 38.4]], "symbols": "Th N Th N Th N Th N Th N Th N Th N Th N Th N Th N Th N Th N Th N Th N Th N Th N Th N Th N Th N Th N Th N Th N Th N Th N Th N Ta N Ta N Ta N Ta N Ta N Ta N Ta N Ta N Ta N Ta N Ta N Ta N Ta N Ta N Ta N Ta N Ta N Ta N Ta N Ta N Ta N Ta N Ta N Ta N Ta N Ta N Ta N Ta N Ta N Ta N Ta N Ta N Ta N Ta N Ta N Ta N Ta N Ta N Ta N Ta N", "substrate_atoms": 50, "positions_from_the_learned_potential_A": [[-3.65, 3.65, 7.44], [-1.82, 5.48, 7.5], [-1.82, 5.47, 9.96], [-3.65, 3.65, 9.81], [-3.65, 3.65, 12.46], [-1.82, 5.47, 12.46], [-1.84, 5.45, 14.99], [-3.64, 3.64, 15.15], [-3.55, 3.51, 17.79], [-1.75, 5.42, 17.32], [-3.65, 7.29, 7.44], [-1.82, 9.13, 7.5], [-1.82, 9.12, 9.96], [-3.65, 7.3, 9.81], [-3.65, 7.3, 12.46], [-1.82, 9.12, 12.46], [-1.85, 9.14, 15.01], [-3.64, 7.3, 15.11], [-3.63, 7.29, 17.76], [-1.8, 9.02, 17.28], [-3.65, 10.94, 7.44], [-5.47, 5.48, 7.5], [-5.47, 5.47, 9.96], [-7.29, 3.65, 9.81], [0.0, 0.0, 12.46], [-5.47, 5.47, 12.46], [-5.46, 5.46, 15.01], [-0.02, 0.02, 15.14], [-0.15, 0.09, 17.8], [-5.46, 5.62, 17.28], [0.0, 3.65, 7.44], [1.83, 5.48, 7.5], [1.83, 5.47, 9.96], [0.0, 3.65, 9.81], [0.0, 3.65, 12.46], [1.82, 5.47, 12.46], [1.84, 5.48, 14.98], [0.01, 3.66, 15.08], [0.06, 3.68, 17.69], [1.77, 5.57, 17.32], [0.0, 7.29, 7.44], [-1.82, 1.83, 7.5], [-1.82, 1.82, 9.96], [0.0, 7.3, 9.81], [0.0, 7.3, 12.46], [-1.82, 1.82, 12.46], [-1.82, 1.82, 14.96], [-0.01, 7.29, 15.06], [-0.06, 7.28, 17.66], [-1.85, 1.81, 17.28], [-2.22, 7.82, 30.96], [-3.14, 5.99, 30.11], [-3.59, 7.36, 28.43], [-4.51, 5.54, 27.57], [-2.23, 7.82, 25.88], [-3.14, 5.99, 25.03], [-3.59, 7.36, 23.32], [-4.51, 5.55, 22.52], [-4.99, 6.9, 20.77], [-3.19, 6.03, 19.97], [-4.05, 4.17, 30.96], [-1.31, 9.64, 30.11], [-5.42, 3.71, 28.43], [-2.68, 9.18, 27.57], [-4.05, 4.17, 25.88], [-1.31, 9.64, 25.03], [-5.42, 3.71, 23.35], [-2.68, 9.17, 22.51], [-3.1, 10.54, 20.83], [-1.25, 9.69, 20.07], [-1.31, 5.08, 30.96], [-2.22, 3.26, 30.11], [-2.68, 4.62, 28.43], [-3.59, 2.8, 27.57], [-1.31, 5.08, 25.88], [-2.22, 3.26, 25.03], [-2.68, 4.63, 23.33], [-3.58, 2.8, 22.52], [-4.07, 4.19, 20.83], [-2.24, 3.29, 19.95], [1.43, 5.99, 30.96], [0.51, 4.17, 30.11], [0.05, 5.54, 28.43], [-0.86, 3.71, 27.57], [1.42, 5.99, 25.88], [0.51, 4.17, 25.03], [0.06, 5.54, 23.31], [-0.86, 3.72, 22.49], [-1.33, 5.09, 20.73], [0.49, 4.15, 20.01], [0.51, 8.73, 30.96], [-0.4, 6.91, 30.11], [-0.86, 8.27, 28.43], [-1.77, 6.45, 27.57], [0.51, 8.73, 25.88], [-0.4, 6.91, 25.03], [-0.85, 8.27, 23.32], [-1.77, 6.44, 22.48], [-2.21, 7.83, 20.76], [-0.38, 6.91, 20.02], [-0.4, 2.34, 30.96], [2.34, 7.82, 30.11], [-1.77, 1.89, 28.43], [0.97, 7.36, 27.57], [-0.4, 2.34, 25.88], [2.34, 7.82, 25.03], [-1.77, 1.89, 23.33], [0.98, 7.35, 22.49], [0.52, 8.75, 20.76], [2.35, 7.77, 19.97], [-4.96, 6.91, 30.96], [-5.87, 5.08, 30.11], [0.97, 2.8, 28.43], [0.05, 0.97, 27.57], [-4.96, 6.91, 25.88], [-5.87, 5.08, 25.03], [0.96, 2.8, 23.33], [0.05, 0.97, 22.52], [-0.41, 2.32, 20.77], [-5.92, 5.04, 20.09], [-3.14, 10.55, 30.96], [-4.05, 8.73, 30.11], [2.79, 6.45, 28.43], [1.88, 4.62, 27.57], [-3.14, 10.56, 25.88], [-4.05, 8.73, 25.03], [2.79, 6.44, 23.33], [1.88, 4.63, 22.48], [1.45, 5.98, 20.73], [-4.0, 8.7, 19.95]], "relaxed_positions_A": [[-3.65, 3.65, 7.44], [-1.82, 5.48, 7.5], [-1.82, 5.47, 9.96], [-3.65, 3.65, 9.81], [-3.65, 3.65, 12.46], [-1.82, 5.47, 12.46], [-1.83, 5.47, 15.03], [-3.64, 3.64, 15.26], [-3.6, 3.59, 17.79], [-1.77, 5.41, 17.38], [-3.65, 7.29, 7.44], [-1.82, 9.13, 7.5], [-1.82, 9.12, 9.96], [-3.65, 7.3, 9.81], [-3.65, 7.3, 12.46], [-1.82, 9.12, 12.46], [-1.84, 9.13, 15.04], [-3.65, 7.3, 15.2], [-3.64, 7.29, 17.82], [-1.86, 9.06, 17.34], [-3.65, 10.94, 7.44], [-5.47, 5.48, 7.5], [-5.47, 5.47, 9.96], [-7.29, 3.65, 9.81], [0.0, 0.0, 12.46], [-5.47, 5.47, 12.46], [-5.47, 5.47, 15.05], [-0.02, 0.0, 15.26], [-0.07, 0.04, 17.79], [-5.42, 5.53, 17.34], [0.0, 3.65, 7.44], [1.83, 5.48, 7.5], [1.83, 5.47, 9.96], [0.0, 3.65, 9.81], [0.0, 3.65, 12.46], [1.82, 5.47, 12.46], [1.83, 5.48, 15.03], [0.01, 3.66, 15.18], [0.02, 3.67, 17.75], [1.78, 5.56, 17.38], [0.0, 7.29, 7.44], [-1.82, 1.83, 7.5], [-1.82, 1.82, 9.96], [0.0, 7.3, 9.81], [0.0, 7.3, 12.46], [-1.82, 1.82, 12.46], [-1.82, 1.83, 15.01], [-0.01, 7.28, 15.16], [-0.02, 7.28, 17.73], [-1.84, 1.82, 17.33], [-2.22, 7.83, 31.12], [-3.13, 6.0, 30.27], [-3.59, 7.37, 28.58], [-4.5, 5.54, 27.73], [-2.22, 7.83, 26.04], [-3.13, 6.0, 25.19], [-3.59, 7.37, 23.48], [-4.5, 5.56, 22.65], [-4.98, 6.9, 20.94], [-3.18, 6.04, 20.15], [-4.04, 4.18, 31.12], [-1.31, 9.65, 30.27], [-5.41, 3.72, 28.58], [-2.68, 9.19, 27.73], [-4.05, 4.18, 26.04], [-1.31, 9.65, 25.19], [-5.41, 3.72, 23.5], [-2.67, 9.18, 22.65], [-3.1, 10.55, 20.99], [-1.25, 9.7, 20.23], [-1.31, 5.09, 31.12], [-2.22, 3.26, 30.27], [-2.68, 4.63, 28.58], [-3.59, 2.81, 27.73], [-1.31, 5.09, 26.04], [-2.22, 3.26, 25.19], [-2.67, 4.64, 23.49], [-3.58, 2.81, 22.65], [-4.06, 4.2, 20.99], [-2.24, 3.3, 20.13], [1.43, 6.0, 31.12], [0.52, 4.18, 30.27], [0.06, 5.54, 28.58], [-0.85, 3.72, 27.73], [1.43, 6.0, 26.04], [0.52, 4.18, 25.19], [0.06, 5.55, 23.47], [-0.86, 3.73, 22.62], [-1.33, 5.1, 20.89], [0.49, 4.15, 20.15], [0.52, 8.74, 31.12], [-0.39, 6.91, 30.27], [-0.85, 8.28, 28.58], [-1.76, 6.45, 27.73], [0.52, 8.74, 26.04], [-0.39, 6.91, 25.19], [-0.84, 8.28, 23.48], [-1.76, 6.45, 22.62], [-2.21, 7.84, 20.93], [-0.37, 6.93, 20.16], [-0.39, 2.35, 31.12], [2.34, 7.82, 30.27], [-1.76, 1.89, 28.58], [0.97, 7.37, 27.73], [-0.4, 2.35, 26.04], [2.34, 7.83, 25.19], [-1.76, 1.9, 23.48], [0.98, 7.36, 22.62], [0.53, 8.76, 20.93], [2.37, 7.78, 20.14], [-4.95, 6.91, 31.12], [-5.87, 5.09, 30.27], [0.97, 2.81, 28.58], [0.06, 0.98, 27.73], [-4.96, 6.91, 26.04], [-5.87, 5.09, 25.19], [0.97, 2.81, 23.49], [0.05, 0.98, 22.66], [-0.41, 2.32, 20.94], [-5.91, 5.05, 20.25], [-3.13, 10.56, 31.12], [-4.04, 8.74, 30.27], [2.8, 6.46, 28.58], [1.88, 4.63, 27.73], [-3.13, 10.56, 26.04], [-4.04, 8.74, 25.19], [2.79, 6.45, 23.49], [1.88, 4.64, 22.62], [1.45, 5.99, 20.89], [-4.0, 8.71, 20.13]], "largest_force_eV_per_A": 0.035}, "run_times": ["structure search with the learned potential PET-MAD and D3 (130 atoms): 201 s on 16 vCPUs (AMD EPYC).", "r²SCAN+rVV10 relaxation of a slab in our DFT code, 2 runs (50 to 130 atoms): 395 to 2,436 s each on 16 vCPUs (AMD EPYC, Intel Xeon).", "r²SCAN+rVV10 single point of a slab in our DFT code, 2 runs (50 to 130 atoms): 137 to 727 s each on 16 vCPUs (AMD EPYC).", "r²SCAN+rVV10 relaxation of a slab in our DFT code (80 atoms): 44 s on 16 vCPUs (Intel Xeon).", "r²SCAN+rVV10 single point of a slab in our DFT code (80 atoms): 88 s on 16 vCPUs (Intel Xeon)."]}